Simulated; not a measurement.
{"material": "amorphous SiO₂/largely crystalline HfO₂ with an oxide layer of 75% Lu and 25% Sn", "family": "dipole layers between amorphous silica and largely crystalline hafnia", "design": {"dopant": "Sn", "codopant": "Lu", "share": 75}, "added_cations_1e14_per_cm2": {"Lu": 5.44, "Sn": 1.81}, "method": "Learned potentials made this structure. NEP89 quenched the two films, and PET-MAD relaxed them, and then, with every mass set to 25 u, melted the middle of the stack at 5000 K, held it at 3200 K for 4.5 ps, cooled it to 1400 K in 9 ps and then to 100 K, and relaxed it. r²SCAN at 500 eV (PAW, Γ point, dipole correction) then relaxed it for up to 12 steps, towards 0.12 eV/Å. Atoms tagged 0 stayed where the potentials put them, and those tagged 2 moved as one body. The undoped stacks' and crystalline oxides' values were calculated beforehand in the DFT code, with the same PAW files. A threshold shift is the vacuum step of a blank, which is the same stack with a layer of HfO₂, less this stack's.", "check_against_measurements": "This method missed its check: for six elements, differences between mean shifts were 0.32 V off, where 0.25 was allowed and predicting no change gives 0.44. That supports a large change's direction, and not its size. The other quantities are unchecked. No measured shift was compared for Lu. No measured shift was compared for Sn.", "limits": "There is no silicon channel, gate metal or fixed charge, and the layer was put at the interface by hand. The potentials have no explicit long-range electrostatics. PET-MAD's energies favour large dipoles more than r²SCAN's do, so it probably exaggerates differences between layers. The slab's free faces can set its gap. The melt's height is fixed by an assumed volume for each oxide, which the added thickness mostly repeats.", "note": "This is one small glass. Its step scatters from glass to glass by 0.6 to 1.2 V, depending on the layer, so only the mean of many is a prediction. A state's shares are as the DFT code divides it among the atoms, and another division would give other shares.", "zero_of_the_shifts": "The blank only adds HfO₂ to HfO₂, which should shift nothing, yet its vacuum step lies 0.26 ± 0.05 V from that of the stack with no layer, for an unknown cause. So the zero of these shifts is unsure by about that much, and those from the blank were mostly more negative than the measured ones.", "threshold_shift_of_all_cells_V": {"mean": -0.332, "standard_error": 0.072, "cells": 120, "mean_from_the_stack_with_no_layer": -0.061}, "r2SCAN": {"vacuum_step_hafnia_less_silica_eV": -1.155, "slab_gap_eV": 2.879, "highest_filled_state_shares": {"Si": 0.0, "O": 0.94, "Hf": 0.04, "Lu": 0.02, "Sn": 0.0}, "lowest_empty_state_shares": {"Si": 0.01, "O": 0.56, "Hf": 0.05, "Lu": 0.04, "Sn": 0.34}, "threshold_shift_V": -0.372, "largest_force_left_eV_per_angstrom": 1.007, "dopants": {"Lu": {"effective_coordination_number": 5.33, "oxygen_bond_angstrom": 2.208, "share_of_its_oxygens_on_Si": 0.33, "share_of_its_oxygens_on_Hf": 0.74}, "Sn": {"effective_coordination_number": 4.85, "oxygen_bond_angstrom": 2.067, "share_of_its_oxygens_on_Si": 0.3, "share_of_its_oxygens_on_Hf": 0.7}}, "Si_O_Si_bridges": 42, "oxygens_on_one_Si": 12, "O_O_bonds": 0}, "structure_from_the_learned_potentials": {"cell_angstrom": [10.5, 10.5, 29.0], "elements": "Si Si O O Si O Si O Si Si O O O O O O Si O O Si O O Si O O O O O Si O O O O Si O O Si Si O O Si O Si Si O O Si Si O O O O O O Si O O O O O O O Si O O Si O Si Si O O Si O O O Hf Hf O Hf Hf O Hf Hf O O O O O O Hf O O O O O O O O O Hf Hf O O O Hf Hf O O O Hf O O O O Hf O Hf O O Hf Hf O Hf Hf Hf Hf O O O O O Hf O Hf O O O O O Hf O O O Hf O O Lu O O O Lu Lu O Sn Lu O Lu O Sn O O O Lu O O", "tags": "101011110001111000100001101100000001100111100011101010011100011000010001112212221112122122111221222121121112122221211122121121211122221121211122111111111111111111111", "positions_angstrom": [[2.63, 5.226, 13.779], [3.743, 7.962, 6.2], [8.891, 0.312, 12.093], [6.683, 7.696, 8.095], [9.256, 4.802, 15.959], [1.204, 7.745, 9.598], [8.081, 9.654, 11.246], [2.727, 5.634, 9.263], [7.82, 4.75, 7.253], [2.595, 2.684, 7.529], [5.491, 1.182, 6.366], [3.318, 0.142, 13.154], [5.875, 4.38, 12.535], [3.15, 9.15, 19.661], [6.871, 10.001, 10.163], [7.615, 5.301, 8.771], [2.109, 6.927, 8.509], [10.08, 1.79, 8.366], [6.326, 6.772, 10.559], [6.416, 6.373, 8.979], [4.412, 10.348, 8.328], [3.906, 3.559, 7.848], [4.159, 0.345, 6.792], [7.336, 8.603, 12.265], [4.562, 8.165, 11.918], [9.396, 4.462, 7.089], [3.976, 2.506, 12.362], [4.548, 0.536, 10.786], [6.806, 7.455, 6.483], [1.114, 6.364, 7.377], [6.284, 1.548, 8.863], [2.072, 2.208, 8.965], [2.573, 7.153, 5.348], [4.028, 4.717, 8.969], [5.128, 5.672, 8.316], [1.53, 2.014, 15.966], [10.452, 8.794, 9.374], [6.64, 1.864, 7.297], [7.368, 5.939, 6.227], [3.249, 4.986, 12.3], [0.734, 2.783, 14.773], [0.058, 5.774, 16.262], [0.033, 0.652, 12.315], [9.496, 8.738, 6.555], [3.752, 9.564, 5.9], [1.523, 3.654, 6.856], [4.469, 0.963, 12.37], [0.75, 1.314, 9.409], [4.573, 4.029, 10.295], [0.493, 5.216, 5.16], [8.34, 4.579, 17.331], [6.892, 3.44, 7.02], [0.324, 1.665, 13.601], [9.544, 8.254, 8.116], [1.056, 6.641, 5.785], [9.319, 8.869, 10.512], [0.773, 10.191, 9.171], [6.246, 6.819, 13.458], [3.296, 7.754, 7.764], [2.926, 1.389, 6.639], [8.011, 1.134, 6.9], [0.438, 1.542, 10.968], [4.464, 3.97, 11.908], [10.473, 7.84, 5.603], [5.292, 7.533, 5.867], [9.605, 1.288, 6.872], [10.063, 10.273, 6.49], [5.529, 0.285, 9.547], [0.107, 3.94, 6.152], [7.954, 8.522, 6.013], [10.096, 2.412, 5.763], [6.03, 7.553, 11.992], [2.864, 0.618, 18.035], [7.539, 1.905, 16.36], [1.76, 4.025, 22.023], [8.48, 0.524, 23.405], [6.134, 1.145, 15.037], [4.479, 7.529, 21.83], [3.233, 0.526, 23.414], [5.894, 2.275, 22.304], [8.046, 7.503, 17.99], [0.966, 7.53, 15.481], [9.484, 0.488, 19.744], [9.731, 4.028, 21.819], [0.386, 2.286, 20.201], [9.73, 0.527, 21.823], [4.529, 2.279, 23.781], [5.608, 9.252, 20.201], [4.479, 0.53, 21.827], [0.647, 5.776, 22.305], [2.859, 3.987, 18.082], [5.636, 5.808, 20.081], [5.63, 0.621, 18.252], [9.728, 7.527, 21.82], [1.76, 7.528, 22.025], [8.332, 2.411, 19.62], [9.778, 2.278, 23.779], [7.338, 9.277, 23.829], [7.337, 5.772, 23.834], [6.855, 5.851, 18.158], [5.894, 9.276, 22.307], [1.691, 3.966, 14.192], [3.092, 2.284, 19.913], [2.087, 2.276, 23.84], [9.406, 7.492, 19.662], [6.862, 2.199, 18.252], [0.327, 3.912, 18.188], [2.088, 9.276, 23.839], [0.328, 9.365, 20.212], [3.232, 7.526, 23.416], [7.009, 0.526, 22.013], [4.479, 4.033, 21.829], [1.759, 0.526, 22.026], [3.059, 5.93, 19.638], [0.647, 2.276, 22.308], [5.596, 2.31, 20.163], [1.678, 2.263, 18.378], [5.724, 3.088, 15.004], [9.779, 9.272, 23.779], [8.483, 7.522, 23.406], [9.547, 4.044, 19.71], [7.336, 2.273, 23.828], [4.202, 0.532, 19.645], [4.293, 7.523, 19.777], [0.646, 9.275, 22.308], [1.494, 5.636, 18.279], [7.01, 4.026, 22.014], [0.252, 0.69, 18.213], [8.308, 5.677, 19.734], [0.878, 9.802, 12.457], [7.006, 7.524, 22.021], [3.232, 4.026, 23.416], [9.778, 5.773, 23.776], [8.482, 4.023, 23.404], [0.378, 5.692, 20.16], [0.387, 7.483, 18.325], [4.529, 5.777, 23.791], [8.249, 5.418, 14.802], [2.086, 5.776, 23.836], [4.277, 4.016, 19.614], [9.852, 3.397, 15.359], [5.282, 7.543, 18.013], [4.531, 9.278, 23.785], [5.892, 5.774, 22.312], [3.953, 5.47, 14.741], [4.563, 0.432, 15.786], [2.615, 0.19, 15.309], [9.774, 8.051, 14.715], [7.259, 9.698, 15.644], [5.784, 3.987, 18.186], [2.657, 8.602, 12.7], [6.845, 9.264, 18.401], [1.181, 9.372, 16.272], [6.138, 4.912, 14.454], [4.262, 7.211, 15.982], [8.221, 0.354, 18.137], [1.475, 9.399, 18.364], [8.354, 9.2, 19.977], [9.082, 0.385, 16.188], [6.222, 6.22, 16.081], [5.91, 0.798, 13.074], [3.012, 8.499, 14.785], [7.776, 7.753, 14.781], [2.479, 6.814, 16.945], [1.744, 6.601, 13.726]]}, "structure_after_r2SCAN": {"cell_angstrom": [10.5, 10.5, 29.0], "elements": "Si Si O O Si O Si O Si Si O O O O O O Si O O Si O O Si O O O O O Si O O O O Si O O Si Si O O Si O Si Si O O Si Si O O O O O O Si O O O O O O O Si O O Si O Si Si O O Si O O O Hf Hf O Hf Hf O Hf Hf O O O O O O Hf O O O O O O O O O Hf Hf O O O Hf Hf O O O Hf O O O O Hf O Hf O O Hf Hf O Hf Hf Hf Hf O O O O O Hf O Hf O O O O O Hf O O O Hf O O Lu O O O Lu Lu O Sn Lu O Lu O Sn O O O Lu O O", "tags": "101011110001111000100001101100000001100111100011101010011100011000010001112212221112122122111221222121121112122221211122121121211122221121211122111111111111111111111", "positions_angstrom": [[2.447, 5.218, 13.527], [3.743, 7.962, 6.2], [8.704, 0.29, 11.935], [6.683, 7.696, 8.095], [9.003, 4.738, 15.622], [1.207, 7.754, 9.623], [7.954, 9.548, 11.17], [2.723, 5.629, 9.268], [7.82, 4.75, 7.253], [2.595, 2.684, 7.529], [5.491, 1.182, 6.366], [3.16, 0.136, 12.958], [5.739, 4.114, 12.684], [2.809, 9.288, 19.071], [6.777, 9.904, 10.082], [7.615, 5.301, 8.771], [2.109, 6.927, 8.509], [10.08, 1.79, 8.366], [6.219, 6.728, 10.549], [6.416, 6.373, 8.979], [4.412, 10.348, 8.328], [3.906, 3.559, 7.848], [4.159, 0.345, 6.792], [7.136, 8.568, 12.22], [4.354, 8.293, 11.63], [9.396, 4.462, 7.089], [3.724, 2.524, 12.28], [4.524, 0.627, 10.707], [6.806, 7.455, 6.483], [1.114, 6.364, 7.377], [6.284, 1.548, 8.863], [2.072, 2.208, 8.965], [2.573, 7.153, 5.348], [4.028, 4.717, 8.969], [5.128, 5.672, 8.316], [1.448, 2.096, 15.562], [10.412, 8.776, 9.398], [6.64, 1.864, 7.297], [7.368, 5.939, 6.227], [3.234, 5.061, 12.122], [0.56, 2.808, 14.407], [-0.259, 5.815, 15.819], [-0.181, 0.641, 12.121], [9.496, 8.738, 6.555], [3.752, 9.564, 5.9], [1.523, 3.654, 6.856], [4.309, 1.014, 12.248], [0.737, 1.329, 9.391], [4.645, 4.012, 10.268], [0.493, 5.216, 5.16], [8.072, 4.452, 16.996], [6.892, 3.44, 7.02], [0.033, 1.539, 13.492], [9.544, 8.254, 8.116], [1.056, 6.641, 5.785], [9.215, 8.756, 10.492], [0.72, 10.19, 9.227], [5.752, 6.843, 13.313], [3.296, 7.754, 7.764], [2.926, 1.389, 6.639], [8.011, 1.134, 6.9], [0.321, 1.636, 10.913], [4.37, 3.939, 11.844], [10.473, 7.84, 5.603], [5.292, 7.533, 5.867], [9.605, 1.288, 6.872], [10.063, 10.273, 6.49], [5.511, 0.285, 9.5], [0.107, 3.94, 6.152], [7.954, 8.522, 6.013], [10.096, 2.412, 5.763], [5.764, 7.598, 11.866], [2.61, 0.634, 17.328], [7.788, 1.78, 15.586], [1.431, 4.151, 21.421], [8.15, 0.65, 22.803], [6.013, 0.757, 14.962], [4.149, 7.656, 21.228], [2.904, 0.652, 22.812], [5.564, 2.401, 21.702], [7.75, 7.575, 17.39], [0.555, 7.574, 15.019], [9.151, 0.632, 19.184], [9.401, 4.154, 21.217], [0.063, 2.358, 19.576], [9.4, 0.653, 21.221], [4.2, 2.405, 23.179], [5.26, 9.459, 19.572], [4.149, 0.656, 21.225], [0.317, 5.902, 21.703], [2.587, 4.127, 17.526], [5.309, 5.952, 19.543], [5.414, 0.83, 17.432], [9.398, 7.653, 21.218], [1.43, 7.654, 21.423], [8.012, 2.516, 18.974], [9.448, 2.404, 23.177], [7.008, 9.403, 23.227], [7.007, 5.898, 23.232], [6.507, 5.988, 17.81], [5.564, 9.402, 21.705], [1.449, 3.942, 13.689], [2.803, 2.326, 19.267], [1.757, 2.402, 23.238], [9.088, 7.608, 19.094], [6.615, 2.464, 17.486], [0.098, 4.029, 17.646], [1.758, 9.403, 23.237], [0.024, 9.532, 19.564], [2.902, 7.652, 22.814], [6.679, 0.652, 21.411], [4.15, 4.159, 21.227], [1.429, 0.652, 21.424], [2.751, 6.006, 19.176], [0.317, 2.402, 21.706], [5.295, 2.372, 19.496], [1.411, 2.399, 17.776], [5.552, 2.793, 15.489], [9.449, 9.398, 23.177], [8.153, 7.648, 22.804], [9.227, 4.134, 19.103], [7.006, 2.4, 23.226], [3.993, 0.646, 18.987], [3.915, 7.659, 19.207], [0.316, 9.401, 21.706], [1.236, 5.786, 17.807], [6.68, 4.152, 21.412], [-0.11, 0.868, 17.508], [8.008, 5.809, 19.241], [0.68, 9.803, 12.159], [6.676, 7.65, 21.419], [2.902, 4.152, 22.814], [9.448, 5.899, 23.174], [8.152, 4.149, 22.802], [0.059, 5.844, 19.542], [0.004, 7.614, 17.679], [4.199, 5.903, 23.189], [7.876, 5.251, 14.543], [1.756, 5.903, 23.234], [3.964, 4.098, 19.068], [9.716, 3.415, 15.03], [5.007, 7.663, 17.548], [4.201, 9.404, 23.183], [5.562, 5.9, 21.71], [3.642, 5.374, 14.649], [4.566, -0.556, 15.392], [2.591, 0.181, 15.049], [9.46, 7.709, 13.986], [7.393, 9.665, 15.285], [5.492, 4.159, 17.701], [2.392, 8.615, 12.354], [6.55, 9.335, 17.849], [0.236, 9.614, 15.638], [5.762, 4.66, 14.56], [4.034, 7.47, 15.545], [7.946, 0.394, 17.587], [1.132, 9.451, 17.794], [8.021, 9.296, 19.439], [9.081, 0.3, 15.906], [5.904, 6.225, 15.804], [5.706, 0.901, 13.071], [2.373, 8.643, 14.503], [7.463, 7.604, 14.442], [2.217, 7.195, 16.644], [1.581, 6.588, 13.433]]}, "run_times": ["melt and quench of 2 cells with the learned potential PET-MAD, 64 runs (165 atoms): 3,863 to 7,156 s each on 4 vCPUs (AMD EPYC).", "r²SCAN relaxation, 128 runs (165 atoms): 141 to 1,082 s each on 16 vCPUs (AMD EPYC, Intel Xeon).", "HSE06 single point, 4 runs (165 atoms): 471 to 678 s each on 16 vCPUs (AMD EPYC)."]}